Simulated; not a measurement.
{"formula": "Sc8MnAl2", "space_group": "Immm", "property": "magnetic moments under pressure", "method": {"name": "r²SCAN, from cells of slightly less and more volume with the shape and atoms relaxed, at 0 K", "program": "dft", "known_error": "In our tests of r²SCAN on three strongly magnetic metals, the net moment's fall with pressure was within 12% of the measured one in two of them, but three times too small in YFe₂, and in 29 crystals whose d ln m/d ln V was 1 or more, another meta-GGA found no magnetic order in half, and typically differed by a factor of two in the rest."}, "notes": ["The remaining notes are on the crystal's structure and ground state.", "r²SCAN can give a metal moments that are too large, or that the real one lacks, and can choose the wrong order."], "caution": "Some of these results are doubtful; see the notes after them.", "structure": {"cell": {"a": 4.979, "b": 6.625, "c": 14.513}, "sites": [["Sc", "4g", 0, 0.2613, 0], ["Sc", "4i", 0, 0, 0.1845], ["Sc", "8l", 0, 0.2287, 0.3691], ["Mn", "2b", 0, 0.5, 0.5], ["Al", "4j", 0.5, 0, 0.313]], "relaxed_in": "r²SCAN", "starting_structure": "a calculated one from the Alexandria database"}, "values": {"log_moment_slope_with_log_volume": 1.52, "hydrostatic_bulk_modulus_GPa": 60.6}, "ground_state": {"method": "r²SCAN", "program": "dft", "energy_above_hull_meV_per_atom": 79, "magnetic_order": "ferrimagnetic", "kind_of_order_is_decided_in_this_method": false}, "notes_on_the_results": {"notes": ["With 2% less and more volume (steps of 0.02 in ln V), and the shape and atoms relaxed, in the same magnetic order, the pressure changes by +1.26 and −1.16 GPa, which is a bulk modulus of 60.6 GPa. Each 1% of volume changes a by 0.23%, b by 0.49% and c by 0.28%.", "The integral of the spin density's size, which is 0.82 μB per atom, changes by −3.07% when squeezed and by +3.03% when stretched, so d ln m/d ln V is 1.52. The net moment changes by −0.047 and +0.044 μB per formula unit.", "Its elastic constants didn't settle whether the structure is mechanically stable, and these results are for it with its symmetry kept.", "The remaining notes are on the crystal's structure and ground state.", "The magnetic order is undecided, since the lowest states are too close to rank with confidence."]}, "run_times": {"this_property": ["r²SCAN relaxation in a fixed cell, 8 runs (11 atoms, 432 k-points, spin-polarised): from 23 s to 78 s (both of those: 3 steps) on 16 vCPUs, summing to 6.1 min."]}}